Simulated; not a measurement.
{"formula": "ScNbZn17", "space_group": "R3m", "property": "orbital make-up of the electronic states", "method": {"name": "r²SCAN, with Löwdin's projections of the states", "program": "our DFT code", "known_error": "In our tests on 61 crystals, our DFT code and VASP agreed within 0.05 eV on a centre and 1 point on a share nine times in ten, but another choice of orbitals often changes a share by 10 to 60% of itself, and typically moves a centre by 0.1 eV, or by 0.3 for an early metal's d and 0.7 for a metal's p."}, "notes": ["Our DFT code projects the states on free atoms' orbitals, made orthogonal by Löwdin's method, and our own script averages over energy, so counts and shares are approximate.", "A shell's centre is the mean energy of the middle 80% of its filled states, over all its element's atoms, and its marks are the means around their 10% and 90% points. Its count includes its share of the bonds, so a formally empty shell has one too.", "In our tests against measurement (in arXiv:1505.05245 and arXiv:2007.11150), r²SCAN put the d states of Zn and Cd 1.6 to 3.2 eV too high.", "Energies are from the Fermi level, and states are counted down to −17 eV. A shell may have gaps between its marks, so its centre is a mean and needn't be a level. Weight in a distant band can pull a mark far out, and the centre too.", "Densities of states are of both spins, and are converged to about 5%, except beside narrow peaks and in dips. Those at the Fermi level are averaged over about 0.1 eV, so beside a steep edge they take in its tail.", "The d shell of Sc is wide enough to take in part of the neighbours' states, so its weight in the filled states and at the Fermi level can be too high."], "caution": "Some of these results are doubtful; see the notes after them.", "values": {"filled_shells": {"Sc 3d": {"electrons_per_atom": 2.4, "centre_eV": -1.72, "lower_mark_eV": -5.9, "upper_mark_eV": -0.3}, "Nb 4d": {"electrons_per_atom": 5.1, "centre_eV": -1.93, "lower_mark_eV": -5.6, "upper_mark_eV": -0.4}, "Zn 3d": {"electrons_per_atom": 10.0, "centre_eV": -8.04, "lower_mark_eV": -8.8, "upper_mark_eV": -7.4}}, "states_at_the_fermi_level_per_eV_per_atom": 0.26, "mean_states_per_eV_per_atom_in_ranges_from_the_fermi_level": {"−1.5 to 0 eV": 0.3, "−0.3 to 0 eV": 0.24, "0 to 0.3 eV": 0.29, "0 to 1.5 eV": 0.32}, "shares_at_the_fermi_level_percent": {"Nb 4d": 30, "Sc 3d": 19, "Zn 3d": 2, "the rest": 49}, "states_at_the_fermi_level_per_eV_per_atom_of_its_element": {"Sc 3d": 0.91, "Nb 4d": 1.49, "Zn 3d": 0.006}}, "structure": {"cell": {"a": 8.667, "c": 12.765}, "sites": [["Sc", "3a", 0, 0, -0.0021], ["Nb", "3a", 0, 0, 0.3355], ["Zn", "3a", 0, 0, 0.5591], ["Zn", "3a", 0, 0, 0.7606], ["Zn", "9b", 0.1676, 0.8324, 0.1464], ["Zn", "9b", 0.1722, 0.8278, 0.4998], ["Zn", "9b", 0.1801, 0.8199, 0.845], ["Zn", "18c", 0.03, 0.3606, 0.3308]], "relaxed_in": "r²SCAN", "starting_structure": "a calculated one from the Alexandria database"}, "ground_state": {"method": "r²SCAN", "program": "our DFT code", "energy_above_hull_meV_per_atom": 46, "magnetic_order": "none"}, "notes_on_the_results": {"notes": ["Within 1.5 eV of the Fermi level the density of states, per eV and atom and averaged over about 0.1 eV, is highest (0.58) at the upper end of that range. Within 1.5 eV of the Fermi level it is lowest (0.22) at −0.25 eV.", "The rest of the states lies in shells that aren't named, such as most elements' outer s, or in no orbital, as between the atoms. At the Fermi level it is so large that the named shells are a poor description. Most metals' empty p shells aren't projected on, so their neighbours' counts and shares take in part of that weight."]}, "run_times": {"this_property": ["Our DFT code, r²SCAN single point with density of states (19 atoms, 6×6×6 k-mesh, 10×10×10 k-mesh for the density of states): 42 s on 16 vCPUs (AMD EPYC)."]}}